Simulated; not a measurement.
{"step": "CNH2* → NH2* + C*", "face": "Mo₃Si(110)", "about": "Part of a network of reactions for the thermal atomic layer deposition of Mo3Si on itself. The slab was cut from the crystal at rev-vdW-DF2's lattice (a = 4.891 Å), and is 6.7 Å thick, with its lowest 44% of atoms held and Si outermost. In rev-vdW-DF2 it had the lowest surface energy of 15 endings of 5 low-index faces that aren't polar, each in its smallest cell, at chemical potentials midway between those of the film's equilibria with its two neighbouring solids. In rev-vdW-DF2's tests of this slab with Cl, CO and an adatom, a finer k-mesh than the energies' moved an energy of adsorption by up to 0.008 eV (0.5%), a wider cell (where the site was the same) by 0.005 eV (0.3%), and more held layers by 0.05 eV (3.1%), where the percentages are of those energies' mean size.", "method": "Plane-wave PAW DFT in our DFT code. rev-vdW-DF2 made the structures and vibrations, from starts that learned potentials proposed, and r²SCAN+rVV10, optB88-vdW and RPBE are single points on those structures. optB88-vdW is close kin to rev-vdW-DF2, so their agreement shows little, and RPBE has no dispersion, so it binds large fragments too weakly. A star marks what is adsorbed. Each fragment is alone in its cell on a clean face, where a film that grows is crowded and rough. Energies are electronic, with no zero-point energy unless they say so. The slab is Mo48Si24, with its lowest 32 atoms held, in a cell of 1.35 nm² by 22.5 Å, with a dipole correction. Its k-mesh is 2×2 shifted for structures and 3×3 shifted for energies, which are extrapolated from a Gaussian smearing of 0.2 eV. Each energy had a search for lower electronic states. rev-vdW-DF2's also tested for a magnet, and the other methods have spin only where it found one. Wavenumbers are with the slab held still, so by the reduced mass the stretch of a bond to one of its atoms is too low, by up to about half where that atom is much the lighter. Reactants and products are each at their lowest found, and apart, from runs that aren't among those timed here. Atoms count as bonded within 1.22 times the sum of their covalent radii plus 0.1 Å, and hollows of different stacking aren't told apart.", "search": "The learned potential PET-MAD began 18 scans and 40 guesses with the bonds half made, and refined the lowest, which it also tried at 24 other places. Another learned potential climbed from 32 copies of the lowest tops. DFT tried 4 of the lowest paths, and a lower one may exist. Moves between sites and conformers are taken to be faster than the step. One calculator jumped between all these structures, which is the likely cause of any warning on its trajectory's energy.", "known_errors": ["Against 15 barriers of small molecules on Ru, Rh, Ir and NiAl, derived from measurements (three are those of functionals that match molecular beams, one of them RPBE), the mean absolute error was 0.41 eV (46% of the mean size) in rev-vdW-DF2, 0.50 (55%) in r²SCAN+rVV10, 0.35 (39%) in optB88-vdW and 0.16 (18%) in RPBE. On average rev-vdW-DF2 put the 7 from the gas 0.56 eV (77%) too low, the 5 splittings on the surface 0.29 eV (31%) too low and the 3 recombinations 0.28 eV (22%) too high. In rev-vdW-DF2, 29 differences between them of over 0.2 eV (0.87 on average) were 58% off, and 86% had the right sign. So rev-vdW-DF2 missed our pass mark (0.2 eV and 25%, with differences under 50% off and 85% right in sign). RPBE met it. Trends between faces are barely tested. No measured case had a halogen, a precursor or a large ligand, or was on Mo or a silicide.", "A random 162 steps were searched again on PET-MAD alone, about three times as hard and from another seed. In rev-vdW-DF2 its top was over 0.1 eV lower (about 14% of a typical barrier) in 24, and that much higher in 11. Only 10 of the lower ones were converged saddles that lead to the products, and those were at most 0.5 eV lower.", "As a test of the program alone, VASP made r²SCAN+rVV10 single points on the same structures for 1099 steps of smaller fragments without spin. Its barriers differed from our DFT code's by a mean 0.004 eV (0.6% of their mean size), and by at most 0.03."], "outcome": "The top is a saddle that was converged on DFT's forces, with a negative curvature along its mode. DFT relaxations from its two sides gave the structures before and after it. Those could stop at 0.05 eV/Å, so either may be a shelf and no true minimum.", "top_above_the_reactants_eV": {"rev-vdW-DF2": 1.26, "r²SCAN+rVV10": 1.32, "optB88-vdW": 1.23, "RPBE": 1.13, "range": "0.19 eV, 15% of their mean size (0.09 eV without RPBE)"}, "reaction_energy_eV": {"rev-vdW-DF2": 0.06, "r²SCAN+rVV10": 0.04, "optB88-vdW": 0.06, "RPBE": 0.11, "range": "0.07 eV, of values near zero (0.02 eV without RPBE)", "signs": "agree"}, "rates": {"about": "By transition-state theory, at kT/h over the highest in free energy of the top and the two sides, with no tunnelling, diffusion or count of equivalent paths. Where two fragments meet, a constant is per site, and is to be multiplied by both coverages. The adsorbate's atoms vibrate harmonically on a rigid slab, with imaginary modes and those under 50 cm⁻¹ raised to that, which understates the entropy of what is loosely bound.", "°C": [200, 300, 400], "forward": {"rev-vdW-DF2_zero_point_change_to_the_top_eV": -0.1, "rev-vdW-DF2_prefactor_over_the_top_at_300_°C_per_s": "1.7e+13", "log10_rate_constant_per_s": {"rev-vdW-DF2": [0.8, 3.1, 4.7], "r²SCAN+rVV10": [0.2, 2.5, 4.2], "optB88-vdW": [1.1, 3.3, 4.8], "RPBE": [2.2, 4.2, 5.6], "range": [2.0, 1.7, 1.4], "range_without_RPBE": [0.9, 0.8, 0.6]}}, "backward": {"rev-vdW-DF2_zero_point_change_to_the_top_eV": -0.04, "rev-vdW-DF2_prefactor_over_the_top_at_300_°C_per_s": "9.8e+12", "log10_rate_constant_per_s": {"rev-vdW-DF2": [0.6, 2.8, 4.4], "r²SCAN+rVV10": [-0.2, 2.1, 3.8], "optB88-vdW": [0.9, 3.1, 4.6], "RPBE": [2.5, 4.3, 5.7], "range": [2.7, 2.2, 1.9], "range_without_RPBE": [1.1, 1.0, 0.8]}}}, "in_rev-vdW-DF2": {"apart": {"CNH2*": "C to 2 Mo and 1 Si; N to 1 Mo", "C*": "C to 3 Mo and 1 Si", "NH2*": "N to 1 Mo and 1 Si"}, "along_the_path": {"before": {"eV_against_the_top_on_the_structures_mesh": -1.11, "parting_C1–N2_Å": 1.35, "bonded": "C to 2 Mo and 2 Si"}, "top": {"eV_against_the_top_on_the_structures_mesh": 0.0, "parting_C1–N2_Å": 1.98, "bonded": "C to 2 Mo and 1 Si; N to 1 Si"}, "after": {"eV_against_the_top_on_the_structures_mesh": -1.35, "parting_C1–N2_Å": 3.03, "bonded": "C to 2 Mo and 2 Si; N to 1 Mo and 1 Si"}}, "at_the_top": {"bonds_to_the_slab_Å": {"C1–Mo(s)": [2.01, 2.06], "C1–Si(s)": [2.11], "N2–Si(s)": [1.82]}, "own_bonds_Å": {"N2–H3": 1.02, "N2–H4": 1.02}, "bader_charge_e": -1.45, "bader_charges_e": {"C1": -0.96, "N2": -1.26, "H3": 0.39, "H4": 0.39}, "work_function_eV": {"clean": 4.7, "with_it": 4.35}, "d_band_centre_of_the_bonded_atoms_when_clean_eV": -0.28, "largest_move_of_a_slab_atom_Å": 0.18, "wavenumbers_cm-1": "351i 150 233 450 496 530 598 619 737 1492 3371 3494", "structure_Å": "C1 0.00 0.00 0.86; N2 1.59 0.57 1.89; H3 1.39 1.44 2.40; H4 1.93 -0.17 2.50; Mo(s) 0.24 -1.55 -0.47; Mo(s) -0.57 1.35 -0.51; Si(s) 1.89 0.56 0.10"}}, "run_times": ["a search for a fragment's poses with the learned potential PET-MAD (76 atoms): 116 s on 16 vCPUs (Intel Xeon).", "a search for a step's saddles with the learned potential PET-MAD (76 atoms): 875 s on 16 vCPUs (Intel Xeon).", "rev-vdW-DF2 search for a saddle and its ends in our DFT code, with the learned potential PET-MAD choosing the steps, 2 runs (76 atoms): 1,028 to 1,401 s each on 16 vCPUs (Intel Xeon).", "rev-vdW-DF2 relaxation of a slab in our DFT code (72 atoms): 31 s on 16 vCPUs (AMD EPYC).", "rev-vdW-DF2 single point on a slab in our DFT code, with a search for lower electronic states, 3 runs (72 to 76 atoms): 19 to 737 s each on 16 vCPUs (AMD EPYC, Intel Xeon).", "r²SCAN+rVV10 single point on a slab in our DFT code, with a search for lower electronic states, 2 runs (72 to 76 atoms): 95 to 164 s each on 16 vCPUs (AMD EPYC).", "optB88-vdW single point on a slab in our DFT code, with a search for lower electronic states, 2 runs (72 to 76 atoms): 30 to 67 s each on 16 vCPUs (AMD EPYC, Intel Xeon).", "RPBE single point on a slab in our DFT code, with a search for lower electronic states, 2 runs (72 to 76 atoms): 39 to 51 s each on 16 vCPUs (AMD EPYC).", "searches for saddles and their ends with a learned potential, and not DFT (76 atoms): 25 s on one shared H100.", "rev-vdW-DF2 force constants of an adsorbate by finite differences in our DFT code (76 atoms): 946 s on 16 vCPUs (Intel Xeon)."]}